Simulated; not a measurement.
{"step": "the O vacancy + H₂ → 2 H on its cations", "site": "a vacancy of O", "place": "0.7 Å into the amorphous InGa₃Zn₂O₈ from interface 1, amorphous InGa₃Zn₂O₈ under amorphous HfO₂", "stack": "amorphous HfO₂ on amorphous InGa₃Zn₂O₈", "series": ["the reactions of one O vacancy (at O257, a vacancy of O) in a stack of amorphous HfO₂ on amorphous InGa₃Zn₂O₈, by the reagent", "the step the O vacancy + H₂ → 2 H on its cations, at the O vacancy of amorphous InGa₃Zn₂O₈ in a stack of amorphous HfO₂ on amorphous InGa₃Zn₂O₈, by its depth at interface 1, amorphous InGa₃Zn₂O₈ under amorphous HfO₂", "the O vacancy + H₂ → 2 H on its cations, at the vacancy that O257 leaves in a stack of amorphous HfO₂ on amorphous InGa₃Zn₂O₈, and in stacks made from the same glass, by the channel's share of In among In and Ga"], "model": "The clean cell has 260 atoms and is 11.0 × 11.0 Å in the plane. It repeats 14 Å of amorphous InGa₃Zn₂O₈ and 12 Å of amorphous HfO₂, with no vacuum. The periodic stack has 14 Å of amorphous InGa₃Zn₂O₈ and 12 Å of amorphous HfO₂, with two abrupt interfaces and no hydrogen. Both glasses were melted and quenched together, with walls to keep their cations from mixing, on the learned potential NEP89, and then annealed on the learned potential PET-MAD, while a restraint kept the layers from polarising along the normal. This one was chosen from 8 that r²SCAN relaxed, by their energies, gaps, built-in fields and odd coordinations. It was quenched as InGaZnO₄, and Ga then replaced half of the In, evenly in depth and on the sites with fewer neighbours. r²SCAN aged it by keeping whichever of 601 local disturbances lowered it, and relaxed its atoms and its period at a fixed area. The glass rearranged on that replacement, with atoms moving by up to 2.3 Å, so a site may have other neighbours than in the InGaZnO₄ stack. It is one model of many possible local structures.", "method": "Plane-wave PAW DFT in our DFT code, with waves that fade out about a cutoff of 510 eV and end at 561, the one k-point (¼, ¼, ¼) and 0.01 eV of Gaussian smearing. A model of springs sketched routes for this step, with its possible partners and the sides from which they meet. A learned potential followed those, and proposed 3 routes. The meta-GGA r²SCAN took a single point at each one's top, and relaxed the ends of the lowest 2, with all atoms free in a fixed lattice. It ran a climbing-image nudged elastic band of five inner images on 1 of them. The screened hybrid HSE06 then relaxed that route's ends and band again. The values in the double range-separated hybrid HISS are single points on HSE06's structures. The values in r²SCAN+rVV10 and the GGA RPBE are single points on r²SCAN's structures. The periodic images of each stage's fitted dipole are removed by this study's own model of layered dielectrics. Every functional's start, top and end were solved with a search for lower electronic states. This is one step at one site of one model, and another mechanism can be lower. The energies have no vibrations, tunnelling or temperature.", "known_errors": "Against 10 measured activation energies of H₂'s reaction with dangling bonds and of the H's loss, with zero-point terms, HSE06 was 0.35 eV off on average (16% of their size). That missed our marks, but beat predicting no change between like cases. The others' mean misses were: HISS 0.36 eV (17%), r²SCAN 0.39 eV (18%). At the Si and Ge of a channel, its barriers counted from H₂ in the gas were on average 0.33 eV too low (21%), and its energies to free an H atom 0.48 eV too high (18%). Some of the measured barriers count from H₂ dissolved in the oxide, which could move that first error by 0.1 eV (6%) either way. Those are all in Si, SiGe, SiC or SiO₂, and no other material's, passivant's or step's energy was checked. In 162 cases drawn at random, a wider search from another seed found a top over 0.1 eV lower in r²SCAN for 11, by up to 1.05 eV (65% of its barrier). In 124 cases, VASP's r²SCAN barrier on the same structures differed by 0.01 eV on average (0.9%). A site alone was relaxed once from the clean stack's structure, with no search for lower forms. ", "notes": ["In HSE06 and r²SCAN the program warned that an end may lie above its minimum, which would make the barrier from it too low.", "In HSE06 an atom over 5 Å away moves by over 0.4 Å between the ends, so the energies may include a change in the stack itself.", "In r²SCAN the path passes a well of at least 0.74 eV, which may come from a detour of the band, and only one of its tops was climbed.", "In r²SCAN another route's end, with the products placed otherwise, lies 0.50 eV under this one's, so the barrier from there is that much higher."], "conventions": "The reaction energy is the end's less the start's. Each is this route's own local minimum, with the reactants or the products side by side, and their lowest form can lie well under it. Atoms keep their numbers in the clean stack, but for added ones and the site's own H, which follow those, and z runs across the layers. Each near atom is given in one periodic image, so a bond may cross the cell's edge. An IAO charge is an atom's charge in our DFT code's intrinsic atomic orbitals.", "bonds_in_HSE06": {"broken": ["Ga11–Zn51", "O64–Hf173", "O89–Hf174", "H261–H262"], "formed": ["Ga11–H262", "Zn51–H262", "O89–Hf173", "O109–Hf147", "Hf174–H261", "Hf178–H261"]}, "barrier_eV": {"HSE06": 1.44, "HISS": 1.56, "r²SCAN": 1.41, "r²SCAN+rVV10": 1.42, "RPBE": 1.38}, "reverse_barrier_eV": {"HSE06": 0.45, "HISS": 0.54, "r²SCAN": 0.41, "r²SCAN+rVV10": 0.4, "RPBE": 0.32}, "reaction_energy_eV": {"HSE06": 0.99, "HISS": 1.02, "r²SCAN": 1.0, "r²SCAN+rVV10": 1.01, "RPBE": 1.06}, "eV over the neutral site alone and H₂ in the gas": {"start": {"HSE06": 0.38, "HISS": 0.3, "r²SCAN": 0.3, "r²SCAN+rVV10": 0.17, "RPBE": 0.75}, "top": {"HSE06": 1.81, "HISS": 1.86, "r²SCAN": 1.7, "r²SCAN+rVV10": 1.59, "RPBE": 2.13}, "end": {"HSE06": 1.36, "HISS": 1.32, "r²SCAN": 1.29, "r²SCAN+rVV10": 1.18, "RPBE": 1.81}}, "agreement_of_the_functionals": {"spread_of_the_barrier": "0.18 eV, or 13% of HSE06's barrier", "all_give_the_reaction_energy_one_sign": true}, "paths": {"HSE06": {"distance_along_it_angstrom": [0.0, 1.08, 2.27, 3.55, 4.86, 6.02, 7.8], "uncorrected_energy_eV": [0.0, 0.04, 0.39, 0.77, 0.86, 1.43, 0.99], "lengths_angstrom": {"Ga11–Zn51": [2.42, 2.41, 2.4, 2.41, 2.45, 2.65, 3.01], "Ga11–H261": [2.96, 3.06, 3.12, 3.17, 3.11, 2.84, 3.4], "Ga11–H262": [3.0, 2.91, 2.68, 2.75, 2.45, 1.86, 1.66], "Zn51–H262": [3.04, 3.15, 2.71, 2.55, 2.23, 1.83, 1.65], "O64–Hf173": [2.15, 2.14, 2.14, 2.14, 2.13, 2.12, 2.83], "O89–Hf173": [2.96, 2.95, 2.94, 2.94, 3.03, 3.06, 2.27], "O89–Hf174": [2.21, 2.2, 2.19, 2.17, 2.2, 2.27, 2.94], "O109–Hf147": [3.15, 3.13, 3.13, 3.14, 3.18, 3.17, 2.75], "Hf174–H261": [3.45, 4.04, 3.69, 3.27, 2.43, 2.06, 1.91], "Hf178–H261": [2.88, 3.22, 2.68, 2.37, 2.45, 2.28, 1.99], "H261–H262": [0.75, 0.74, 0.75, 0.75, 0.75, 1.14, 2.13]}}, "r²SCAN": {"distance_along_it_angstrom": [0.0, 2.39, 3.46, 5.87, 8.39, 10.5, 12.2], "uncorrected_energy_eV": [0.0, 0.73, 0.74, 0.0, 0.76, 1.4, 1.01], "lengths_angstrom": {"Ga11–Zn51": [2.39, 2.38, 2.38, 2.39, 2.38, 2.63, 2.99], "Ga11–H261": [2.96, 3.1, 2.74, 2.95, 3.12, 2.84, 3.37], "Ga11–H262": [3.01, 2.73, 3.12, 3.01, 2.73, 1.84, 1.66], "Zn51–H262": [3.06, 2.6, 2.35, 3.07, 2.58, 1.81, 1.64], "O64–Hf173": [2.17, 2.17, 2.15, 2.17, 2.16, 2.14, 2.83], "O89–Hf173": [2.91, 2.88, 2.91, 2.91, 2.89, 3.02, 2.26], "O89–Hf174": [2.2, 2.17, 2.16, 2.21, 2.17, 2.28, 2.92], "O109–Hf147": [3.12, 3.11, 3.12, 3.12, 3.11, 3.14, 2.73], "Hf174–H261": [3.46, 3.36, 2.9, 3.47, 3.3, 2.05, 1.91], "Hf178–H261": [2.87, 2.44, 2.44, 2.86, 2.39, 2.24, 1.98], "H261–H262": [0.75, 0.75, 0.75, 0.75, 0.75, 1.17, 2.12]}}}, "hydrogen's_vibrations_in_r²SCAN": {"moving_atoms_with_all_others_held": ["H261", "H262"], "harmonic_modes_per_cm": {"start": [308, 374, 452, 605, 650, 4270], "top": ["729i", 749, 942, 1099, 1179, 1348], "end": [488, 874, 1027, 1354, 1578, 1801], "H₂ in the gas": [4437]}, "zero_point_energy_to_add_eV": {"barrier": {"H": -0.083, "D": -0.059}, "top_over_H₂_in_the_gas": {"H": 0.05, "D": 0.04}, "reverse_barrier": {"H": -0.112, "D": -0.079}, "reaction_energy": {"H": 0.029, "D": 0.02}}}, "rates": {"about": "Estimates as (kT/h) exp(−barrier/kT), with any zero-point term above, and with no entropy or tunnelling. They are for atoms that already lie as at that end, so the supply of a reactant isn't in them. A barrier under 0.15 eV has none, nor has a path with no top between its ends, or an end that is held or that lies over a dip. The isotope ratio is from the harmonic partition functions of the modes above. An error of 0.1 eV is a factor of 18 at 125 °C, and of 6 at 400 °C.", "forward at 125 °C": {"log10_per_second": {"HSE06": -4.3, "HISS": -5.8, "r²SCAN": -3.9, "r²SCAN+rVV10": -4.0, "RPBE": -3.5}, "spread_in_decades": 2.3, "rate_over_that_with_D_for_every_moving_H": 3.5}, "forward at 400 °C": {"log10_per_second": {"HSE06": 3.0, "HISS": 2.1, "r²SCAN": 3.2, "r²SCAN+rVV10": 3.1, "RPBE": 3.4}, "spread_in_decades": 1.3, "rate_over_that_with_D_for_every_moving_H": 2.5}, "reverse at 125 °C": {"log10_per_second": {"HSE06": 8.6, "HISS": 7.5, "r²SCAN": 9.1, "r²SCAN+rVV10": 9.3, "RPBE": 10.3}, "spread_in_decades": 2.8, "rate_over_that_with_D_for_every_moving_H": 2.8}, "reverse at 400 °C": {"log10_per_second": {"HSE06": 10.6, "HISS": 9.9, "r²SCAN": 10.9, "r²SCAN+rVV10": 11.0, "RPBE": 11.6}, "spread_in_decades": 1.7, "rate_over_that_with_D_for_every_moving_H": 1.9}}, "electrons_in_HSE06": {"gap of amorphous InGa₃Zn₂O₈, eV": 2.86, "start": {"iao_charges": {"H261": -0.01, "H262": 0.0, "Ga11": 0.34, "Zn51": 1.29, "Hf174": 1.54}, "localised orbitals over the valence edge of amorphous InGa₃Zn₂O₈": [{"eV": 1.32, "spin": "both", "filling": 1.0, "largest_shares": {"Zn51": 0.25, "Ga11": 0.24, "O191": 0.11, "O78": 0.07}}]}, "top": {"iao_charges": {"H261": -0.23, "H262": -0.07, "Ga11": 0.65, "Zn51": 1.43, "Hf174": 1.48}, "localised orbitals over the valence edge of amorphous InGa₃Zn₂O₈": [{"eV": 1.43, "spin": "both", "filling": 1.0, "largest_shares": {"H261": 0.26, "H262": 0.12, "Zn51": 0.1, "Ga11": 0.09}}]}, "end": {"iao_charges": {"H261": -0.26, "H262": -0.31, "Ga11": 0.9, "Zn51": 1.52, "Hf174": 1.42}, "localised orbitals over the valence edge of amorphous InGa₃Zn₂O₈": [{"eV": 0.53, "spin": "both", "filling": 1.0, "largest_shares": {"H261": 0.29, "O117": 0.11, "O113": 0.05}}]}}, "ends_in_HSE06": {"start": [{"atom": "H261", "bonds_angstrom": {"H262": 0.749}}, {"atom": "H262", "bonds_angstrom": {"H261": 0.749}}, {"atom": "Ga11", "bonds_angstrom": {"O191": 1.837, "O78": 1.857, "O130": 1.972, "Zn51": 2.415}, "bond_angles_degrees": [94.8, 96.5, 107.5, 109.7, 114.8, 130.7]}, {"atom": "Zn51", "bonds_angstrom": {"O114": 1.992, "O209": 2.115, "Ga11": 2.415}, "bond_angles_degrees": [81.5, 126.8, 137.9]}, {"atom": "Hf174", "bonds_angstrom": {"O201": 1.95, "O130": 1.982, "O210": 2.001, "O117": 2.099, "O89": 2.205}}], "end": [{"atom": "H261", "bonds_angstrom": {"Hf174": 1.913, "Hf178": 1.99}, "bond_angles_degrees": [107.8]}, {"atom": "H262", "bonds_angstrom": {"Zn51": 1.654, "Ga11": 1.663}, "bond_angles_degrees": [130.7]}, {"atom": "Ga11", "bonds_angstrom": {"H262": 1.663, "O191": 1.769, "O78": 1.778, "O130": 1.865}, "bond_angles_degrees": [99.1, 105.1, 105.3, 108.9, 112.3, 123.5]}, {"atom": "Zn51", "bonds_angstrom": {"H262": 1.654, "O114": 1.996, "O209": 2.023, "O196": 2.053}, "bond_angles_degrees": [83.4, 84.2, 92.2, 101.8, 135.0, 139.2]}, {"atom": "Hf174", "bonds_angstrom": {"H261": 1.913, "O201": 1.934, "O130": 1.998, "O117": 2.034, "O210": 2.042}}]}, "near_atoms_in_HSE06_angstrom": {"start": {"H262": [1.28, 2.09, 0.06], "H261": [1.1, 1.76, 0.71], "Zn51": [0.59, -0.47, -1.41], "Ga11": [-1.32, 0.82, -0.71], "Hf174": [-1.27, -0.21, 2.25], "O114": [1.85, -1.8, -0.61], "O130": [-2.03, 1.21, 1.09], "O210": [-0.71, -2.05, 1.71], "O117": [0.57, 0.76, 2.54], "O113": [3.24, 0.19, 0.67], "O191": [-1.29, 2.58, -1.24], "O78": [-2.88, 0.07, -1.39], "Hf178": [2.49, 0.1, 2.61], "Hf161": [1.0, -3.15, 0.93], "O137": [2.13, -1.9, 2.19], "O196": [2.39, 0.22, -2.66], "O209": [0.67, -1.84, -3.03], "O95": [-0.45, 0.76, -3.76], "O227": [1.7, 2.96, -1.97], "In23": [3.82, -0.78, -1.13], "In26": [-0.14, 2.69, -2.96], "Ga33": [1.82, -2.94, -2.14], "Zn41": [-0.78, 4.05, -0.03], "O89": [-3.29, -1.1, 2.35], "O201": [-1.29, 0.04, 4.18], "Ga12": [3.08, 1.93, -2.46], "O85": [1.1, 4.44, 0.2], "In34": [1.24, -0.32, -4.43], "O193": [3.59, 1.88, 2.5], "Zn57": [2.5, 3.72, 1.3], "Ga2": [-4.55, 0.88, -1.68], "Hf173": [-1.67, -3.46, 3.13], "O195": [-4.37, 2.38, -0.35], "Hf147": [-4.71, -1.86, 0.95], "O73": [1.61, 3.85, 2.98], "O109": [4.91, -4.5, 1.98], "O64": [-1.61, -5.22, 4.35]}, "top, those over 0.1 Å from the start": {"H262": [0.0, 0.0, 0.0], "H261": [0.45, -0.28, 1.01], "Zn51": [0.67, -0.4, -1.66], "Ga11": [-1.43, 0.93, -0.73], "O210": [-0.82, -2.1, 1.75], "O117": [0.41, 1.19, 2.69], "O113": [3.03, 0.4, 0.51], "Hf178": [2.17, 0.26, 2.4], "O95": [-0.43, 0.72, -3.65], "O73": [1.65, 3.95, 2.98]}, "end, those over 0.1 Å from the start": {"H262": [-0.3, 0.07, -0.56], "H261": [0.87, -0.24, 1.2], "Zn51": [0.77, -0.47, -1.7], "Ga11": [-1.64, 1.04, -0.7], "Hf174": [-0.79, 0.05, 2.1], "O210": [-0.74, -1.92, 1.58], "O117": [0.62, 1.39, 2.68], "O113": [3.24, 0.26, 0.59], "O191": [-1.23, 2.66, -1.28], "Hf178": [2.33, 0.23, 2.47], "O209": [0.75, -1.93, -3.1], "O95": [-0.39, 0.66, -3.57], "Zn41": [-0.7, 4.08, 0.06], "O89": [-3.32, -1.44, 2.37], "O201": [-1.1, -0.05, 4.01], "O85": [1.2, 4.28, 0.2], "In34": [1.27, -0.37, -4.51], "Zn57": [2.56, 3.61, 1.39], "Hf173": [-1.82, -3.01, 3.01], "Hf147": [-4.79, -2.0, 0.99], "O73": [1.59, 4.04, 2.99], "O109": [5.05, -4.31, 1.92], "O64": [-1.51, -5.23, 4.74]}}, "run_times": ["r²SCAN relaxation in our DFT code (260 atoms): 227 s on 16 vCPUs (AMD EPYC).", "r²SCAN single point with a search for lower states in our DFT code, 5 runs (259 to 261 atoms): 201 to 279 s each on 32 vCPUs (AMD EPYC).", "sketches of the reaction's routes from a model of springs, 2 runs: 5 to 7 s each on 2 vCPUs (AMD EPYC).", "searches for saddles and their ends with a learned potential, and not DFT, 2 runs (261 atoms): 66 to 101 s each on one shared H100.", "r²SCAN single point in our DFT code, 8 runs (261 atoms): 61 to 103 s each on 16 vCPUs (AMD EPYC, Intel Xeon).", "r²SCAN relaxation of a reaction's end in our DFT code, 13 runs (259 to 261 atoms): 179 to 695 s each on 16 vCPUs (AMD EPYC, Intel Xeon).", "r²SCAN elastic band in our DFT code, 4 runs (261 atoms): 1,101 to 3,355 s each on 32 vCPUs (AMD EPYC).", "HSE06 relaxation in our DFT code (260 atoms): 405 s on 32 vCPUs (AMD EPYC).", "HSE06 single point with a search for lower states in our DFT code (260 atoms): 1,134 s on 32 vCPUs (AMD EPYC).", "HSE06 relaxation of a reaction's end in our DFT code, 2 runs (261 atoms): 26 to 27 s each on one H100.", "HSE06 elastic band in our DFT code (261 atoms): 201 s on one H200.", "HSE06 single point with a search for lower states in our DFT code, 3 runs (259 to 261 atoms): 63 to 69 s each on one H100.", "HSE06 single point with a search for lower states in our DFT code (261 atoms): 60 s on one H200.", "HSE06 relaxation of a reaction's end in our DFT code (259 atoms): 26 s on one H200.", "HISS single point with a search for lower states in our DFT code, 4 runs (259 to 261 atoms): 80 to 105 s each on one H100.", "HISS single point with a search for lower states in our DFT code (260 atoms): 1,857 s on 32 vCPUs (Intel Xeon).", "RPBE single point with a search for lower states in our DFT code, 5 runs (259 to 261 atoms): 119 to 144 s each on 32 vCPUs (AMD EPYC).", "r²SCAN+rVV10 single point with a search for lower states in our DFT code, 5 runs (259 to 261 atoms): 142 to 179 s each on 32 vCPUs (AMD EPYC).", "r²SCAN displacements of hydrogen in our DFT code, 3 runs (261 atoms): 653 to 690 s each on 16 vCPUs (AMD EPYC).", "search of the reaction's routes with the learned potential PET-MAD (261 atoms): 939 s on 16 vCPUs (AMD EPYC)."]}